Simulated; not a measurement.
{"formula": "La3Au4Sn2", "space_group": "C2/m", "property": "optical response and colour of a metal", "method": {"name": "r²SCAN", "program": "dft", "known_error": "In our tests on 21 metals, its reflectance near 633 nm missed the measured one by 4 percentage points in the median, but by 19 to 28 in copper, TiN and AuAl₂, and in an earlier test by 38 in VN."}, "notes": ["The spectrum is that of independent particles, without local fields or spin–orbit coupling. The free electrons' damping isn't calculated, but taken as 0.1 eV. The transitions between bands are smeared by 0.1 eV, and their lifetimes, which would smooth peaks and dips, are left out.", "A reflectance is a flat surface's at normal incidence, and the colour is that of its mirror reflection in daylight. They and ε are means over polarisations. The film is free-standing and has that mean ε, and the sunlight is AM1.5G. The sphere is far smaller than the wavelength, and a value for a range is a mean over photon energy.", "r²SCAN puts the filled d bands of Au too high, so any transitions from them begin too low, in a true metal by some tenths of an eV. r²SCAN misplaces the f levels of La, so the transitions from or to them are unreliable.", "The lowest plasmon is taken as the first energy at which ε₁ rises through zero with an ε₂ under 2, or under 5 if that zero is sharp. The strongest peak of energy loss can lie far higher. Over 8 eV ε₁ often grazes zero, so the plasmon can be many eV wide, and another zero could have counted. Its energy hasn't been tested against measurement."], "values": {"unscreened_plasma_energy_of_free_electrons_eV": 2.78, "least_unscreened_plasma_energy_over_polarisations_eV": 2.2, "polarisation_of_plasmon_and_onset": "in the direction in which the crystal conducts best", "lowest_plasmon_eV": 12.07, "interband_onset_eV": null, "reflectance_percent": {"450 nm": 44, "550 nm": 50, "633 nm": 55, "650 nm": 55}, "permittivity_at_633_nm": {"ε1": -1.7, "ε2": 18}, "interband_ε2": {"0.5 eV": 30, "0.75 eV": 41, "1 eV": 36, "1.25 eV": 30, "1.5 eV": 24, "2 eV": 18, "3 eV": 9.8, "5 eV": 8.5}, "plasmonic_quality_−ε1/ε2_at_633_nm": 0.09, "colour_CIELAB": {"L*": 76, "a*": 1, "b*": 7, "C*": 7}, "sunlight_absorbed_by_an_opaque_piece_percent": 46, "daylight_through_a_10_nm_film_percent": 30, "width_of_hyperbolic_range_eV": 0.0, "absorption_of_a_small_sphere_in_water_um2_per_um3": {"400 to 700 nm": 19, "700 to 1350 nm": 5.3}, "mean_interband_ε2_from_800_to_2500_nm": 33}, "structure": {"cell": {"a": 11.441, "b": 4.728, "c": 9.212, "beta": 112.9}, "sites": [["La", "2a", 0, 0, 0], ["La", "4i", 0.3517, 0, 0.3172], ["Au", "4i", 0.0821, 0, 0.4169], ["Au", "4i", 0.2828, 0, 0.9469], ["Sn", "4i", 0.365, 0, 0.7025]], "relaxed_in": "r²SCAN", "starting_structure": "a calculated one from the Alexandria database"}, "ground_state": {"method": "r²SCAN", "program": "dft", "energy_above_hull_meV_per_atom": 15, "magnetic_order": "none"}, "notes_on_the_results": {"notes": ["The free electrons' plasma energy is 2.78 eV (3.2 along b, 2.8 at 7° from c and 2.2 nearly perpendicular to the bc plane). The plasmon is given for light polarised in the direction in which the crystal conducts best. That polarisation's ε₁ first rises through zero at 0.47 eV, but with an ε₂ of 38 that is too damped to count as a plasmon. The lowest zero that is sharp, or has little loss, is the plasmon at 12.07 eV.", "Up to 8 eV, the mean ε₂ of the transitions between bands has a local peak of 41 at 0.8 eV. For light polarised in the direction in which the crystal conducts best, the ε₂ of the transitions between bands is already over 1 at 0.3 eV, the lowest energy that is looked at, so no onset is given. A clear window, in which it stays under 1 just above the plasmon, is looked for only where the plasmon lies under 5 eV.", "At 633 nm, by axis, ε is −4.5 + 15i at 50° from c, −1.4 + 21i at 27° from a and 0.94 + 19i along b. Depending on the polarisation, the reflectance runs from 52 to 56%, a contrast of 4 points.", "The absorption of a small sphere of it in water has no strong, clear peak between 0.5 and 5 eV, but rises to 60 μm² per μm³ by 5 eV. The sphere's plasmon needs ε₁ near −3.5 and a small ε₂.", "From 1.16 eV to 2.00 eV, ε₁ is negative for one polarisation and positive for another, and that is the widest of several such stretches. But to count as hyperbolic it has to be larger in size than ε₂ in both, and no such range is 0.05 eV wide. Within that stretch it comes nearest at 1.58 eV, where ε is −6.2 + 25i at 56° from c and 6.1 + 25i at 33° from a."]}, "run_times": {"this_property": ["r²SCAN single point with independent-particle optics (9 atoms, 288 k-points, 144-point k-mesh for the optics, 169 bands, k·p interpolation between the k-points): 2.9 min on 4 vCPUs (AMD EPYC)."]}}